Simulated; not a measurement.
{"formula": "RbFeOsP2", "space_group": "I-4m2", "property": "plasma frequency and Fermi velocity", "method": {"name": "r²SCAN", "program": "The DFT code and BoltzTraP2 26.3.1", "known_error": "In our tests on 28 metals, its plasma frequencies missed the measured ones by 13% in the median and were mostly too high, most of all in the magnets Fe and FeSn, at 1.7 and 2.6 times the measured."}, "notes": ["BoltzTraP2 interpolated the bands from 475 irreducible k-points. The sums over the Fermi surface are at 300 K, without spin–orbit coupling. The plasma frequency is Drude's, unscreened. All electrons are taken to have one mean free path λ, which isn't calculated. Correlations that make electrons heavier are left out.", "These are the figures of the magnetic order that is given, and can change much with that order.", "The remaining notes are on the crystal's structure and ground state.", "r²SCAN can give a metal moments that are too large, or that the real one lacks, and can choose the wrong order."], "structure": {"cell": {"a": 3.804, "c": 14.13}, "sites": [["Rb", "2a", 0, 0, 0], ["Fe", "2c", 0, 0.5, 0.25], ["Os", "2d", 0, 0.5, 0.75], ["P", "4e", 0, 0, 0.3428]], "relaxed_in": "r²SCAN", "starting_structure": "a calculated one from the Open Quantum Materials Database"}, "values": {"plasma_frequency_eV": 2.29, "rms_fermi_velocity_1e5_m_per_s": 2.76, "resistivity_times_mean_free_path_1e-16_ohm_m2": 28.3, "lowest_plasma_frequency_eV": 0.56, "highest_plasma_frequency_eV": 2.77, "resistivity_times_mean_free_path_along_best_axis_1e-16_ohm_m2": 19.4, "resistivity_times_mean_free_path_along_worst_axis_1e-16_ohm_m2": 365}, "ground_state": {"method": "r²SCAN", "program": "dft", "energy_above_hull_meV_per_atom": 0, "magnetic_order": "antiferromagnetic"}, "notes_on_the_results": {"notes": ["The plasma frequency is 2.77 eV in the ab plane and 0.56 along c, with a root mean square of 2.29. On their own k-mesh, these sums have 0.54 states per eV and atom at the Fermi level.", "The resistivity times λ is 19.4 × 10⁻¹⁶ Ω m² in the ab plane and 365 along c, with a harmonic mean of 28.3."]}, "run_times": {"this_property": ["r²SCAN single point with band energies, 5 runs (10 atoms, 480 k-points, spin-polarised): from 30 s (bands at 80 k-points) to 3.5 min (bands at 320 k-points) on 16 vCPUs (Intel Xeon), summing to 7.0 min.", "BoltzTraP2, band interpolation and Boltzmann transport, 3 runs (10 atoms): from 4 s (6 bands, 80 irreducible k-points) to 5 s (8 bands, 475 irreducible k-points) on 4 vCPUs (AMD EPYC), summing to 13 s.", "Together these used 1.9 vCPU-hours."]}}